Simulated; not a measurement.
{"formula": "TlCr2Br6", "space_group": "P-31m", "property": "relaxed structure and formation energy", "method": {"name": "r²SCAN+U+rVV10 (U = 1 eV on Cr)", "program": "our DFT code", "known_error": "On oxides and halides with a U in our tests, it missed measured formation enthalpies by 0.03 eV per atom and volumes by 2% on average. Its competing phases and elements may have used any of our builds. Put on one zero, their energies agreed within 0.13 meV per atom in nine of ten, but about one magnetic run in fifty ended in another state."}, "notes": ["A learned potential took the relaxation's first steps, and DFT finished it. No distortion of lower symmetry was looked for, except any that an order of spins or orbitals brings, so the crystal may be unstable against one.", "The values with spin–orbit coupling rest on a further run, with no atom moved and the spins started along c. All the others leave it out. In our tests on six compounds, our DFT code and VASP differed by 0.01 eV per atom on average in the coupling's effect on the formation energy.", "The hull is built from a list of measured and predicted phases of these elements, in the same method. Most of those were relaxed by a learned potential and then loosely by DFT, which in a few left the potential's cell as it was.", "The energies of the metals with a U, and of O₂, F₂ and Cl₂, each have a shift that is fitted to measured formation enthalpies.", "The states at the Fermi level are averaged over about 0.1 eV.", "The formation energy is relative to hcp Tl, Cr's fitted energy and solid Br₂.", "Our list of phases has no other structure of this formula, so none was compared.", "r²SCAN+U+rVV10 can choose the wrong magnetic order, or give one to a crystal that really has none."], "caution": "Some of these results are doubtful; see the notes after them.", "structure": {"cell": {"a": 6.692, "c": 7.103}, "sites": [["Tl", "1a", 0, 0, 0], ["Cr", "2d", "1/3", "2/3", 0.5], ["Br", "6k", 0.3701, 0, 0.2926]], "relaxed_in": "r²SCAN+U+rVV10 (U = 1 eV on Cr)", "before_relaxation": {"source": "a calculated one from the Alexandria database", "space_group": "P-31m", "cell": {"a": 6.752, "c": 7.355}, "sites": [["Tl", "1a", 0, 0, 0], ["Cr", "2d", "1/3", "2/3", 0.5], ["Br", "6k", 0.3708, 0, 0.3012]]}}, "values": {"formation_energy_eV_per_atom": -0.925, "energy_above_hull_meV_per_atom": 57, "band_gap_eV": 0.0, "states_at_fermi_level_per_eV_per_atom": 0.37, "unenhanced_sommerfeld_coefficient_mJ_per_K2_per_mol_of_atoms": 0.86, "density_g_per_cm3": 4.75, "volume_Å3_per_atom": 30.61, "magnetic_order": "ferromagnetic", "kind_of_order_is_decided_in_this_method": false, "net_moment_μB_per_formula_unit": 7.0, "formation_energy_with_spin_orbit_eV_per_atom": -0.903, "band_gap_with_spin_orbit_eV": 0.0, "states_at_fermi_level_with_spin_orbit_per_eV_per_atom": 0.36, "dimensions_of_bonding": 3, "is_polar": false, "nearest_neighbours_Å": {"Cr–Br": 2.58, "Tl–Br": 3.23}, "neighbours": {"Tl": "6 Br at 3.23 Å [TlBr₆ octahedron, angles 83 to 97°]", "Cr": "6 Br at 2.58 Å [CrBr₆ octahedron, angles 83 to 96°]", "Br": "2 Cr at 2.58 Å (97° apart) and 1 Tl at 3.23 Å"}, "shortest_distances_of_other_pairs_Å": {"Cr–Cr": 3.86}, "lowest_mixture_of_other_formulas": [{"formula": "Tl3Cr2Br9", "space_group": "P6_3/m", "share_of_atoms": 0.518, "formation_energy_eV_per_atom": -0.99, "structure_is_by_analogy": true}, {"formula": "CrBr2", "space_group": "C2/m", "share_of_atoms": 0.333, "formation_energy_eV_per_atom": -0.964, "structure_is_from": "the Materials Project"}, {"formula": "CrBr3", "space_group": "R-3", "share_of_atoms": 0.148, "formation_energy_eV_per_atom": -0.996, "structure_is_from": "the Materials Project"}], "energy_above_that_mixture_meV_per_atom": 57}, "notes_on_the_results": {"notes": ["Through its 6 Br, Tl shares corners with 12 Cr. Through its 6 Br, Cr shares edges with 3 Cr, and corners with 6 Tl.", "The magnetic order is undecided, since the lowest states are too close to rank with confidence.", "In its magnetic order, a distortion strains the crystal by up to 1.6% and shifts atoms by up to 0.07 Å, which is averaged out in the structure that is given. Before that averaging, Cr has 6 Br (2 at 2.52, 2 at 2.60 and 2 at 2.62 Å).", "Occupations of the d shells' natural orbitals, out of 1 for each spin, with U = 1 eV on Cr: Cr, majority 0.99 × 3, 0.72, 0.37 and minority 0.20, 0.16, 0.06, 0.05 × 2.", "The electrons with a U may settle in several states, and this is the lowest that a search found in this cell.", "The crystal comes out as a metal with its U, which suits insulators: a U favours moments, and an order of charges or orbitals that would open a gap can be missed."]}, "run_times": {"relaxation_and_ground_state": ["The learned potential PET-OMat, first guess at the structure, which DFT may not use (9 atoms): 8 s on 4 vCPUs (Intel Xeon).", "Our DFT code, r²SCAN+U+rVV10 single point (9 atoms, 4×4×4 k-mesh, spin-polarised): 42 s on 4 vCPUs (Intel Xeon).", "Our DFT code, r²SCAN+U+rVV10 search for the lowest filling of the orbitals, 3 runs (9 atoms, 12 k-points, spin-polarised, light settings): 19 s to 3.0 min each on 4 vCPUs (Intel Xeon), summing to 3.7 min.", "Our DFT code, r²SCAN+U+rVV10 single point, 11 runs (9 atoms, spin-polarised): from 9 s (3×3×3 k-mesh, light settings) to 51 s (4×4×4 k-mesh) on 4 vCPUs (Intel Xeon), summing to 4.4 min.", "Our DFT code, r²SCAN+U+rVV10 single point, 14 runs (spin-polarised, light settings): from 5 s (18 atoms, 36 k-points) to 24 s (18 atoms, 54 k-points) on 16 vCPUs, summing to 2.7 min.", "Our DFT code, r²SCAN+U+rVV10 relaxation, 6 runs (spin-polarised): from 21 s (9 atoms, 300 k-points, 2 steps) to 73 s (18 atoms, 180 k-points, 4 steps) on 16 vCPUs (Intel Xeon), summing to 3.7 min.", "Our DFT code, r²SCAN+U+rVV10 single point with band energies, 2 runs (9 atoms, 360 k-points, spin-polarised): 23 s (bands at 215 k-points) and 29 s (bands at 10 k-points) on 16 vCPUs.", "Our DFT code, r²SCAN+U+rVV10 single point with density of states (9 atoms, 81 k-points, 648-point k-mesh for the density of states, spin-polarised): 23 s on 16 vCPUs (Intel Xeon).", "Our DFT code, r²SCAN+U+rVV10+SOC single point with density of states (9 atoms, 81 k-points, 648-point k-mesh for the density of states): 66 s on 16 vCPUs (Intel Xeon).", "Together these used 2.9 vCPU-hours."]}}